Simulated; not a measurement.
{"formula": "Ca2Cu5Au5", "space_group": "Pmmm", "property": "orbital make-up of the electronic states", "method": {"name": "r²SCAN, with Löwdin's projections of the states", "program": "our DFT code", "known_error": "In our tests on 61 crystals, our DFT code and VASP agreed within 0.05 eV on a centre and 1 point on a share nine times in ten, but another choice of orbitals often changes a share by 10 to 60% of itself, and typically moves a centre by 0.1 eV, or by 0.3 for an early metal's d and 0.7 for a metal's p."}, "notes": ["Our DFT code projects the states on free atoms' orbitals, made orthogonal by Löwdin's method, and our own script averages over energy, so counts and shares are approximate.", "A shell's centre is the mean energy of the middle 80% of its filled states, over all its element's atoms, and its marks are the means around their 10% and 90% points. Its count includes its share of the bonds, so a formally empty shell has one too.", "Energies are from the Fermi level, and states are counted down to −12 eV. A shell may have gaps between its marks, so its centre is a mean and needn't be a level. Weight in a distant band can pull a mark far out, and the centre too.", "Densities of states are of both spins, and are converged to about 5%, except beside narrow peaks and in dips. Those at the Fermi level are averaged over about 0.1 eV, so beside a steep edge they take in its tail.", "The empty d shell of Ca is projected on for the shares, and not for the counts.", "The d shell of Ca is wide enough to take in part of the neighbours' states, so its weight at the Fermi level can be too high.", "These states are calculated without spin–orbit coupling, which would split Au 5d."], "caution": "Some of these results are doubtful; see the notes after them.", "values": {"filled_shells": {"Cu 3d": {"electrons_per_atom": 9.8, "centre_eV": -2.74, "lower_mark_eV": -4.3, "upper_mark_eV": -1.9}, "Au 5d": {"electrons_per_atom": 9.8, "centre_eV": -5.0, "lower_mark_eV": -6.4, "upper_mark_eV": -2.9}}, "states_at_the_fermi_level_per_eV_per_atom": 0.34, "mean_states_per_eV_per_atom_in_ranges_from_the_fermi_level": {"−1.5 to 0 eV": 0.28, "−0.3 to 0 eV": 0.3, "0 to 0.3 eV": 0.36, "0 to 1.5 eV": 0.39}, "shares_at_the_fermi_level_percent": {"Ca 3d": 15, "Cu 3d": 15, "Au 5d": 8, "the rest": 62}, "states_at_the_fermi_level_per_eV_per_atom_of_its_element": {"Ca 3d": 0.32, "Cu 3d": 0.12, "Au 5d": 0.069}}, "structure": {"cell": {"a": 4.351, "b": 5.177, "c": 9.354}, "sites": [["Ca", "1a", 0, 0, 0], ["Ca", "1g", 0, 0.5, 0.5], ["Cu", "1d", 0.5, 0, 0.5], ["Cu", "4v", 0.5, 0.2489, 0.2598], ["Au", "1f", 0.5, 0.5, 0], ["Au", "2q", 0, 0, 0.3352], ["Au", "2r", 0, 0.5, 0.1834]], "relaxed_in": "r²SCAN", "starting_structure": "a calculated one from the Alexandria database"}, "ground_state": {"method": "r²SCAN", "program": "our DFT code", "energy_above_hull_meV_per_atom": 28, "magnetic_order": "none"}, "notes_on_the_results": {"notes": ["Within 1.5 eV of the Fermi level the density of states, per eV and atom and averaged over about 0.1 eV, is highest (0.45) at +1.15 eV. Within 1.5 eV of the Fermi level it is lowest (0.24) at −0.85 eV.", "The rest of the states lies in shells that aren't named, such as most elements' outer s, or in no orbital, as between the atoms. At the Fermi level it is so large that the named shells are a poor description. Most metals' empty p shells aren't projected on, so their neighbours' counts and shares take in part of that weight."]}, "run_times": {"this_property": ["Our DFT code, r²SCAN single point with density of states, 2 runs (12 atoms, 224 k-points, 1,365-point k-mesh for the density of states): 33 to 45 s each on 16 vCPUs (Intel Xeon).", "Of these, the runs added for the analysis of the shells (methods run: r²SCAN) used 12 vCPU-minutes.", "Of these, the runs added for the analysis of the Fermi level (methods run: r²SCAN) used 8.8 vCPU-minutes.", "A calculation may also rest on runs that weren't added for it."]}}